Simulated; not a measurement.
{"material": "amorphous Ge₃₁As₂₆S₂₃Se₂₀", "family": "selector and phase-change alloys", "design": {"base": "As", "second": "Ge", "second_percent": 31, "third": "S", "third_percent": 23, "fourth": "Se", "fourth_percent": 20}, "nominal_atomic_percent": {"As": 26.0, "Ge": 31.0, "S": 23.0, "Se": 20.0}, "method": "One cell of this glass, which learned potentials quenched from the melt and DFT then relaxed. One cell's values scatter about the glass's. The melts were cooled under a load, which was chosen to bring six trial glasses near their measured densities. So fast a quench leaves more disorder than a real glass has, and the composition may really crystallise or unmix. VASP then calculated the cells in r²SCAN+rVV10 at one k-point, without spin. A cell counts as relaxed if no force is over 0.15 eV/Å. A learned potential proposes how the ions follow a strain or a field, and directions in which it slides are pinned. That can leave one cell's modulus a fifth too high. The moduli are Voigt's averages, an upper bound. Neighbours are counted within 0.4 Å of the sum of their covalent radii but not across four-membered rings, and their means are over the atoms. The mean bond length averages each kind of bond's median. The formation energy is from the elements' crystals and molecules, whose runs had their own cutoff and k-meshes, with no correction. The electrons' responses are plain r²SCAN's. The spectrum is of independent electrons on a finer mesh, with the empty bands raised by HSE06's shift. Tauc's line is fitted where α is 100,000 to 400,000 per cm. The index is at 1550 nm, from that spectrum alone. The index leaves out the defects' absorption, below the Tauc gap or under 0.25 eV in r²SCAN. A nearly gapless cell's index can be a fifth from the others'.", "check_against_measurements": {"summary": "Against measurements on chalcogenide films and glasses, this method's mean error, and its root-mean-square error in a change, were: density 3% low and 4% (32 cases, and 1 with no value); Young's modulus 14% low and 20% (32 cases); index 7% high and 11% (18 cases); dielectric constant κ 4% high and 24% (8 cases, and 2 with no value); Tauc gap 22% low and 29% (27 cases). Over amorphous materials of all sorts, they were 1% high and 2% for 50 bond lengths, and 1% high and 13% for 53 coordination numbers. Between like materials the Tauc gap did no better than predicting no change. There were too few cases to judge dielectric constant κ. No formation energy or thermal conductivity was compared.", "properties": {"density": {"bar": "met", "least_change_taken_as_resolved": "10%"}, "Young's modulus": {"bar": "missed, with an error in a change of 20%, against a bar of 13% and 44% for predicting no change", "least_change_taken_as_resolved": "22%"}, "refractive index": {"bar": "missed, with an error in a change of 11%, against a bar of 3.5% and 22% for predicting no change", "least_change_taken_as_resolved": "13%"}, "mean bond length": {"bar": "missed, with an error in a change of 2.7% among films, against a bar of 2% and 22% for predicting no change", "least_change_taken_as_resolved": "4%"}, "mean coordination number": {"bar": "missed, with an error in a change of 13% (15% among films), against a bar of 10% and 69% for predicting no change", "least_change_taken_as_resolved": "17%"}}, "failed": {"Tauc gap, between like materials": "an error in a change of 29%, against a bar of 9% and 24% for predicting no change"}}, "atoms_in_the_cell": {"As": 26, "Ge": 31, "S": 23, "Se": 20}, "density_g_per_cm3": 4.206, "youngs_modulus_gpa": 32.213, "mean_coordination": 2.86, "mean_bond_length_angstrom": 2.387, "formation_energy_ev_per_atom": -0.111, "static_dielectric_constant": 14.439, "refractive_index": 3.21, "tauc_gap_ev": 0.941, "bulk_modulus_gpa": 20.697, "shear_modulus_gpa": 12.983, "electronic_dielectric_constant": 9.31, "hse06_gap_between_levels_at_gamma_ev": 0.775, "failures": [], "structure_from_the_learned_potential": {"cubic_cell_side_angstrom": 13.721, "positions_angstrom": {"As": [[7.085, 7.576, 4.04], [10.032, 10.014, 2.214], [1.21, 6.858, 8.548], [13.033, 5.476, 9.284], [3.206, 6.607, 0.782], [9.646, 11.285, 12.7], [10.743, 10.175, 4.514], [10.348, 6.22, 3.54], [10.04, 7.318, 6.848], [12.692, 11.898, 9.559], [8.449, 5.821, 5.073], [11.537, 7.857, 4.978], [9.365, 9.88, 10.6], [11.91, 8.526, 8.156], [7.023, 11.288, 12.703], [5.662, 13.12, 11.648], [3.894, 2.37, 13.259], [11.019, 8.066, 10.412], [1.247, 4.15, 5.575], [0.662, 10.119, 9.666], [6.722, 10.544, 1.344], [0.221, 3.197, 9.067], [12.85, 0.216, 11.777], [11.676, 10.915, 7.49], [5.31, 5.247, 0.917], [4.209, 1.794, 10.834]], "Ge": [[6.284, 3.681, 8.411], [13.406, 5.628, 11.712], [12.135, 2.052, 10.381], [8.96, 7.867, 2.437], [6.906, 9.454, 11.059], [10.599, 3.69, 11.518], [12.28, 0.76, 4.151], [5.161, 0.157, 3.432], [5.545, 2.488, 2.433], [8.612, 0.661, 3.505], [13.054, 10.808, 3.846], [4.461, 5.629, 6.629], [2.847, 3.524, 9.505], [9.404, 10.829, 8.312], [13.015, 9.157, 11.447], [6.503, 7.196, 0.037], [6.322, 11.658, 7.461], [0.156, 3.897, 3.34], [3.995, 12.536, 13.371], [1.545, 4.789, 0.81], [2.95, 11.189, 4.739], [13.159, 2.989, 6.709], [9.702, 3.072, 8.176], [6.565, 10.167, 5.255], [1.505, 0.368, 10.988], [5.253, 6.11, 3.24], [2.1, 11.643, 10.942], [11.961, 8.791, 1.053], [4.797, 12.025, 1.852], [10.09, 0.898, 13.541], [4.36, 11.891, 9.954]], "S": [[9.417, 4.588, 9.791], [5.566, 9.988, 9.297], [1.026, 3.989, 12.462], [12.31, 1.291, 13.695], [7.018, 13.194, 4.539], [4.66, 13.062, 8.073], [0.011, 9.233, 2.457], [2.878, 10.666, 12.801], [8.698, 7.3, 0.27], [1.867, 3.031, 2.168], [11.979, 2.704, 3.106], [0.364, 13.492, 8.868], [0.568, 7.549, 12.422], [9.674, 13.305, 11.734], [13.606, 0.931, 5.928], [10.753, 1.224, 8.838], [5.286, 4.476, 4.715], [5.348, 8.814, 1.075], [5.855, 1.582, 0.246], [6.496, 5.791, 7.891], [11.421, 5.393, 12.699], [8.157, 12.633, 8.413], [7.756, 2.375, 7.336]], "Se": [[8.239, 8.963, 7.247], [3.025, 6.969, 3.157], [3.105, 5.909, 9.682], [7.947, 2.832, 3.043], [2.384, 0.528, 0.042], [4.239, 9.542, 5.915], [3.393, 13.537, 4.975], [6.241, 7.224, 11.381], [10.227, 0.207, 5.178], [2.921, 10.718, 2.431], [8.95, 2.885, 13.036], [0.812, 10.787, 5.738], [10.99, 3.951, 6.365], [13.38, 5.733, 1.95], [4.134, 3.094, 7.404], [12.427, 10.722, 13.129], [6.165, 3.293, 10.755], [9.175, 13.188, 1.475], [0.947, 6.449, 6.167], [13.174, 12.889, 2.656]]}}, "structure_relaxed_by_dft": {"cubic_cell_side_angstrom": 13.702, "positions_angstrom": {"As": [[7.049, 7.526, 3.999], [10.025, 10.0, 2.262], [1.17, 6.909, 8.459], [12.982, 5.53, 9.198], [3.143, 6.581, 0.72], [9.669, 11.271, 12.692], [10.7, 10.149, 4.577], [10.358, 6.158, 3.547], [9.85, 7.253, 6.849], [12.729, 12.038, 9.533], [8.446, 5.815, 5.113], [11.455, 7.809, 5.081], [9.399, 9.887, 10.556], [11.957, 8.735, 7.99], [7.041, 11.194, 12.634], [5.71, 13.034, 11.684], [3.851, 2.322, 13.257], [11.09, 8.154, 10.227], [1.229, 4.196, 5.502], [0.666, 10.21, 9.631], [6.764, 10.445, 1.305], [0.192, 3.261, 9.015], [12.852, 0.242, 11.87], [11.696, 11.102, 7.454], [5.239, 5.173, 0.847], [3.981, 1.789, 10.785]], "Ge": [[6.24, 3.731, 8.489], [13.374, 5.688, 11.632], [12.155, 2.061, 10.413], [8.98, 7.824, 2.448], [6.9, 9.375, 10.962], [10.59, 3.714, 11.491], [12.318, 0.723, 4.183], [5.26, 0.095, 3.448], [5.566, 2.444, 2.423], [8.675, 0.628, 3.531], [13.04, 10.751, 3.927], [4.429, 5.62, 6.591], [2.778, 3.551, 9.481], [9.391, 10.926, 8.287], [13.001, 9.236, 11.42], [6.472, 7.13, 0.018], [6.24, 11.727, 7.376], [0.107, 3.873, 3.294], [4.038, 12.451, 13.405], [1.471, 4.78, 0.76], [3.019, 11.094, 4.77], [13.136, 3.029, 6.66], [9.66, 3.065, 8.18], [6.622, 9.981, 5.169], [1.534, 0.387, 11.085], [5.207, 6.023, 3.201], [2.117, 11.648, 10.982], [11.964, 8.752, 1.077], [4.857, 11.93, 1.904], [10.095, 0.924, 13.546], [4.372, 11.847, 9.969]], "S": [[9.431, 4.628, 9.756], [5.506, 9.943, 9.246], [0.994, 4.021, 12.366], [12.319, 1.413, 0.021], [7.126, 13.098, 4.55], [4.528, 13.055, 8.113], [13.681, 9.124, 2.565], [2.905, 10.596, 12.803], [8.661, 7.316, 0.248], [1.834, 3.026, 2.124], [11.915, 2.646, 3.136], [0.532, 13.621, 8.904], [0.612, 7.594, 12.311], [9.735, 13.292, 11.718], [13.675, 0.965, 5.944], [10.764, 1.245, 8.85], [5.22, 4.397, 4.701], [5.324, 8.761, 1.066], [5.85, 1.553, 0.204], [6.463, 5.827, 7.891], [11.38, 5.476, 12.62], [8.03, 12.649, 8.512], [7.691, 2.4, 7.37]], "Se": [[8.15, 9.031, 7.224], [2.974, 6.887, 3.107], [3.045, 5.91, 9.649], [7.958, 2.78, 3.034], [2.41, 0.441, 0.154], [4.296, 9.369, 5.88], [3.494, 13.442, 4.995], [6.236, 7.146, 11.334], [10.28, 0.13, 5.219], [2.927, 10.672, 2.449], [8.926, 2.897, 12.989], [0.882, 10.708, 5.791], [10.934, 3.938, 6.335], [13.255, 5.676, 1.884], [4.106, 3.102, 7.419], [12.463, 10.749, 13.179], [6.016, 3.373, 10.806], [9.144, 13.165, 1.449], [0.933, 6.519, 6.078], [13.22, 12.822, 2.699]]}}, "run_times": ["melt and quench on a learned NEP in LAMMPS, and an anneal on PET-MAD-S 1.6, 6 runs (100 atoms): 1,226 to 1,276 s each on 4 vCPUs (AMD EPYC).", "r²SCAN+rVV10 relaxation in VASP, 6 runs (100 atoms): 241 to 995 s each on 16 vCPUs (AMD EPYC, Intel Xeon).", "r²SCAN response to a field in VASP, 4 runs (100 atoms): 1,120 to 2,297 s each on 16 vCPUs (AMD EPYC, Intel Xeon).", "r²SCAN+rVV10 elastic constants in VASP, 6 runs (100 atoms): 672 to 1,538 s each on 16 vCPUs (AMD EPYC, Intel Xeon).", "HSE06 levels in VASP, 4 runs (100 atoms): 131 to 169 s each on 16 vCPUs (AMD EPYC, Intel Xeon).", "r²SCAN optical spectrum in VASP, 4 runs (100 atoms): 347 to 675 s each on 16 vCPUs (AMD EPYC, Intel Xeon).", "r²SCAN+rVV10 force constants in VASP, 3 runs (100 atoms): 363 to 948 s each on 16 vCPUs (AMD EPYC, Intel Xeon)."]}